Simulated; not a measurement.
{"series": "Ions by the loss of X from In(NH2)2X, in the gas", "what_changes": "the ligand X", "about": "These values are gathered from the members' own records, and the series may have further members that aren't given here. A pair of members is compared in the methods that have both. The methods disagree on it if two put it in opposite orders, each by more than any stated margin, and it's otherwise too close to tell if one is within that margin. Signs are counted likewise. A percentage is null where the mean size is within the margin. Agreement between methods doesn't show that they're right.", "quantities": [{"quantity": "the threshold at 0 K of dissociative attachment, with the electron on what is lost, in eV", "methods_and_checks": ["A threshold is the least energy that an electron has to bring for the parts at rest, with no barrier or resonance calculated, and a negative one means that the step gives out energy. Single points in PySCF, in a triple-zeta basis with diffuse functions (quadruple zeta for CCSD(T)), on ωB97X-D3(BJ) structures, with a shared spin–orbit shift and, unless the value is vertical, zero-point energy. A member may never have been made. Each ion has the lowest form that any start reached. Other isomers weren't searched for, and may lie lower. Thresholds of attachment aren't checked against measurements."], "members": [{"member": "e⁻ + InH(NH2)2 → In(NH2)2 + H⁻ (X = H)", "ωB97M-V": 2.32, "PBE0-D3(BJ)": 2.3, "r²SCAN-D4": 2.18, "B2GP-PLYP-D3(BJ)": 2.43, "CCSD(T)": 2.33}, {"member": "e⁻ + InMe(NH2)2 → In(NH2)2 + CH3⁻ (X = Me)", "ωB97M-V": 2.73, "PBE0-D3(BJ)": 2.69, "r²SCAN-D4": 2.53, "B2GP-PLYP-D3(BJ)": 2.72, "CCSD(T)": 2.7}, {"member": "e⁻ + InF(NH2)2 → In(NH2)2 + F⁻ (X = F)", "ωB97M-V": 1.58, "PBE0-D3(BJ)": 1.51, "r²SCAN-D4": 1.5, "B2GP-PLYP-D3(BJ)": 1.5, "CCSD(T)": 1.61}, {"member": "e⁻ + InCl(NH2)2 → In(NH2)2 + Cl⁻ (X = Cl)", "ωB97M-V": 0.5, "PBE0-D3(BJ)": 0.46, "r²SCAN-D4": 0.38, "B2GP-PLYP-D3(BJ)": 0.49, "CCSD(T)": 0.53}, {"member": "e⁻ + In(NH2)3 → In(NH2)2 + NH2⁻ (X = NH2, amido)", "ωB97M-V": 2.4, "PBE0-D3(BJ)": 2.35, "r²SCAN-D4": 2.22, "B2GP-PLYP-D3(BJ)": 2.36, "CCSD(T)": 2.37}], "agreement": {"margin": 0.05, "all methods": {"on_each_member's_sign": {"agree": 5, "disagree": 0}, "on_each_pair's_order": {"agree": 9, "disagree": 1}}, "PBE0-D3(BJ) against ωB97M-V": {"on_each_member's_sign": {"agree": 5, "disagree": 0}, "on_each_pair's_order": {"agree": 9, "disagree": 0, "too_close_to_tell": 1}, "mean_difference": -0.044, "mean_absolute_difference_as_percent_of_the_mean_size": 2.3, "mean_absolute_difference_in_changes_between_members_as_percent_of_their_mean_size": 2.1}, "r²SCAN-D4 against ωB97M-V": {"on_each_member's_sign": {"agree": 5, "disagree": 0}, "on_each_pair's_order": {"agree": 9, "disagree": 0, "too_close_to_tell": 1}, "mean_difference": -0.144, "mean_absolute_difference_as_percent_of_the_mean_size": 7.6, "mean_absolute_difference_in_changes_between_members_as_percent_of_their_mean_size": 5.7}, "B2GP-PLYP-D3(BJ) against ωB97M-V": {"on_each_member's_sign": {"agree": 5, "disagree": 0}, "on_each_pair's_order": {"agree": 9, "disagree": 1}, "mean_difference": -0.006, "mean_absolute_difference_as_percent_of_the_mean_size": 2.6, "mean_absolute_difference_in_changes_between_members_as_percent_of_their_mean_size": 7.8}, "CCSD(T) against ωB97M-V": {"on_each_member's_sign": {"agree": 5, "disagree": 0}, "on_each_pair's_order": {"agree": 9, "disagree": 0, "too_close_to_tell": 1}, "mean_difference": 0.002, "mean_absolute_difference_as_percent_of_the_mean_size": 1.4, "mean_absolute_difference_in_changes_between_members_as_percent_of_their_mean_size": 3.4}}}, {"quantity": "the threshold at 0 K of dissociative ionisation, in eV", "methods_and_checks": ["A threshold is the least energy that an electron has to bring for the parts at rest, with no barrier or resonance calculated, and a negative one means that the step gives out energy. Single points in PySCF, in a triple-zeta basis with diffuse functions (quadruple zeta for CCSD(T)), on ωB97X-D3(BJ) structures, with a shared spin–orbit shift and, unless the value is vertical, zero-point energy. A member may never have been made. Each ion has the lowest form that any start reached. Other isomers weren't searched for, and may lie lower. The check that follows covers only the members that are marked as within it. On 16 measured thresholds of dissociative ionisation (of halomethanes, three hydrides and three carbonyls), ωB97M-V is off by a mean of 0.25 eV (2.1%), which passes the limit of 3% that was set beforehand, as do its trends."], "members": [{"member": "e⁻ + InH(NH2)2 → In(NH2)2⁺ + H + 2 e⁻ (X = H)", "ωB97M-V": 9.71, "PBE0-D3(BJ)": 9.54, "r²SCAN-D4": 9.64, "B2GP-PLYP-D3(BJ)": 9.59, "CCSD(T)": 9.74}, {"member": "e⁻ + InMe(NH2)2 → In(NH2)2⁺ + CH3 + 2 e⁻ (X = Me)", "ωB97M-V": 9.42, "PBE0-D3(BJ)": 9.28, "r²SCAN-D4": 9.18, "B2GP-PLYP-D3(BJ)": 9.33, "CCSD(T)": 9.44}, {"member": "e⁻ + InF(NH2)2 → In(NH2)2⁺ + F + 2 e⁻ (X = F)", "ωB97M-V": 11.55, "PBE0-D3(BJ)": 11.38, "r²SCAN-D4": 11.56, "B2GP-PLYP-D3(BJ)": 11.51, "CCSD(T)": 11.64}, {"member": "e⁻ + InCl(NH2)2 → In(NH2)2⁺ + Cl + 2 e⁻ (X = Cl)", "ωB97M-V": 10.72, "PBE0-D3(BJ)": 10.64, "r²SCAN-D4": 10.73, "B2GP-PLYP-D3(BJ)": 10.66, "CCSD(T)": 10.75}, {"member": "e⁻ + In(NH2)3 → In(NH2)2⁺ + NH2 + 2 e⁻ (X = NH2, amido)", "ωB97M-V": 9.71, "PBE0-D3(BJ)": 9.55, "r²SCAN-D4": 9.53, "B2GP-PLYP-D3(BJ)": 9.66, "CCSD(T)": 9.78}], "agreement": {"margin": 0.05, "all methods": {"on_each_member's_sign": {"agree": 5, "disagree": 0}, "on_each_pair's_order": {"agree": 9, "disagree": 1}}, "PBE0-D3(BJ) against ωB97M-V": {"on_each_member's_sign": {"agree": 5, "disagree": 0}, "on_each_pair's_order": {"agree": 9, "disagree": 0, "too_close_to_tell": 1}, "mean_difference": -0.144, "mean_absolute_difference_as_percent_of_the_mean_size": 1.4, "mean_absolute_difference_in_changes_between_members_as_percent_of_their_mean_size": 4.0}, "r²SCAN-D4 against ωB97M-V": {"on_each_member's_sign": {"agree": 5, "disagree": 0}, "on_each_pair's_order": {"agree": 9, "disagree": 0, "too_close_to_tell": 1}, "mean_difference": -0.094, "mean_absolute_difference_as_percent_of_the_mean_size": 1.0, "mean_absolute_difference_in_changes_between_members_as_percent_of_their_mean_size": 13.1}, "B2GP-PLYP-D3(BJ) against ωB97M-V": {"on_each_member's_sign": {"agree": 5, "disagree": 0}, "on_each_pair's_order": {"agree": 9, "disagree": 0, "too_close_to_tell": 1}, "mean_difference": -0.072, "mean_absolute_difference_as_percent_of_the_mean_size": 0.7, "mean_absolute_difference_in_changes_between_members_as_percent_of_their_mean_size": 3.8}, "CCSD(T) against ωB97M-V": {"on_each_member's_sign": {"agree": 5, "disagree": 0}, "on_each_pair's_order": {"agree": 9, "disagree": 0, "too_close_to_tell": 1}, "mean_difference": 0.048, "mean_absolute_difference_as_percent_of_the_mean_size": 0.5, "mean_absolute_difference_in_changes_between_members_as_percent_of_their_mean_size": 3.4}}}, {"quantity": "the threshold at 0 K of dissociative attachment, with the electron on what remains, in eV", "methods_and_checks": ["A threshold is the least energy that an electron has to bring for the parts at rest, with no barrier or resonance calculated, and a negative one means that the step gives out energy. Single points in PySCF, in a triple-zeta basis with diffuse functions (quadruple zeta for CCSD(T)), on ωB97X-D3(BJ) structures, with a shared spin–orbit shift and, unless the value is vertical, zero-point energy. A member may never have been made. Each ion has the lowest form that any start reached. Other isomers weren't searched for, and may lie lower. Thresholds of attachment aren't checked against measurements."], "members": [{"member": "e⁻ + InH(NH2)2 → In(NH2)2⁻ + H (X = H)", "ωB97M-V": 1.27, "PBE0-D3(BJ)": 1.19, "r²SCAN-D4": 1.16, "B2GP-PLYP-D3(BJ)": 1.12, "CCSD(T)": 1.17}, {"member": "e⁻ + InMe(NH2)2 → In(NH2)2⁻ + CH3 (X = Me)", "ωB97M-V": 0.98, "PBE0-D3(BJ)": 0.92, "r²SCAN-D4": 0.7, "B2GP-PLYP-D3(BJ)": 0.85, "CCSD(T)": 0.88}, {"member": "e⁻ + InF(NH2)2 → In(NH2)2⁻ + F (X = F)", "ωB97M-V": 3.11, "PBE0-D3(BJ)": 3.03, "r²SCAN-D4": 3.08, "B2GP-PLYP-D3(BJ)": 3.03, "CCSD(T)": 3.07}, {"member": "e⁻ + InCl(NH2)2 → In(NH2)2⁻ + Cl (X = Cl)", "ωB97M-V": 2.28, "PBE0-D3(BJ)": 2.29, "r²SCAN-D4": 2.25, "B2GP-PLYP-D3(BJ)": 2.18, "CCSD(T)": 2.18}, {"member": "e⁻ + In(NH2)3 → In(NH2)2⁻ + NH2 (X = NH2, amido)", "ωB97M-V": 1.27, "PBE0-D3(BJ)": 1.2, "r²SCAN-D4": 1.05, "B2GP-PLYP-D3(BJ)": 1.18, "CCSD(T)": 1.21}], "agreement": {"margin": 0.05, "all methods": {"on_each_member's_sign": {"agree": 5, "disagree": 0}, "on_each_pair's_order": {"agree": 9, "disagree": 1}}, "PBE0-D3(BJ) against ωB97M-V": {"on_each_member's_sign": {"agree": 5, "disagree": 0}, "on_each_pair's_order": {"agree": 9, "disagree": 0, "too_close_to_tell": 1}, "mean_difference": -0.056, "mean_absolute_difference_as_percent_of_the_mean_size": 3.4, "mean_absolute_difference_in_changes_between_members_as_percent_of_their_mean_size": 3.8}, "r²SCAN-D4 against ωB97M-V": {"on_each_member's_sign": {"agree": 5, "disagree": 0}, "on_each_pair's_order": {"agree": 9, "disagree": 0, "too_close_to_tell": 1}, "mean_difference": -0.134, "mean_absolute_difference_as_percent_of_the_mean_size": 7.5, "mean_absolute_difference_in_changes_between_members_as_percent_of_their_mean_size": 13.1}, "B2GP-PLYP-D3(BJ) against ωB97M-V": {"on_each_member's_sign": {"agree": 5, "disagree": 0}, "on_each_pair's_order": {"agree": 9, "disagree": 0, "too_close_to_tell": 1}, "mean_difference": -0.11, "mean_absolute_difference_as_percent_of_the_mean_size": 6.2, "mean_absolute_difference_in_changes_between_members_as_percent_of_their_mean_size": 3.4}, "CCSD(T) against ωB97M-V": {"on_each_member's_sign": {"agree": 5, "disagree": 0}, "on_each_pair's_order": {"agree": 9, "disagree": 0, "too_close_to_tell": 1}, "mean_difference": -0.08, "mean_absolute_difference_as_percent_of_the_mean_size": 4.5, "mean_absolute_difference_in_changes_between_members_as_percent_of_their_mean_size": 3.0}}}]}